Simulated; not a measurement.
{"formula": "MgIr2Sn", "space_group": "Fm-3m", "property": "orbital make-up of the electronic states", "method": {"name": "r²SCAN, with Löwdin's projections of the states", "program": "our DFT code", "known_error": "In our tests on 61 crystals, our DFT code and VASP agreed within 0.05 eV on a centre and 1 point on a share nine times in ten, but another choice of orbitals often changes a share by 10 to 60% of itself, and typically moves a centre by 0.1 eV, or by 0.3 for an early metal's d and 0.7 for a metal's p."}, "notes": ["Our DFT code projects the states on free atoms' orbitals, made orthogonal by Löwdin's method, and our own script averages over energy, so counts and shares are approximate.", "A shell's centre is the mean energy of the middle 80% of its filled states, over all its element's atoms, and its marks are the means around their 10% and 90% points. Its count includes its share of the bonds, so a formally empty shell has one too.", "Energies are from the Fermi level, and states are counted down to −12 eV, or −17 for Sn 5s and Sn 5p. A shell may have gaps between its marks, so its centre is a mean and needn't be a level. Weight in a distant band can pull a mark far out, and the centre too.", "Densities of states are of both spins, and are converged to about 5%, except beside narrow peaks and in dips. Those at the Fermi level are averaged over about 0.1 eV, so beside a steep edge they take in its tail.", "The rest of the states lies in shells that aren't named, such as most elements' outer s, or in no orbital, as between the atoms. Most metals' empty p shells aren't projected on, so their neighbours' counts and shares take in part of that weight.", "These states are calculated without spin–orbit coupling, which would split Ir 5d and Sn 5p."], "structure": {"cell": {"a": 6.308}, "sites": [["Mg", "4a", 0, 0, 0], ["Ir", "8c", 0.25, 0.25, 0.25], ["Sn", "4b", 0.5, 0.5, 0.5]], "relaxed_in": "r²SCAN", "starting_structure": "a calculated one from the Open Quantum Materials Database"}, "values": {"filled_shells": {"Ir 5d": {"electrons_per_atom": 8.4, "centre_eV": -3.42, "lower_mark_eV": -5.7, "upper_mark_eV": -1.8}, "Sn 5s": {"electrons_per_atom": 1.3, "centre_eV": -9.67, "lower_mark_eV": -11.1, "upper_mark_eV": -5.2}, "Sn 5p": {"electrons_per_atom": 2.9, "centre_eV": -5.35, "lower_mark_eV": -7.5, "upper_mark_eV": -2.2}}, "states_at_the_fermi_level_per_eV_per_atom": 0.41, "mean_states_per_eV_per_atom_in_ranges_from_the_fermi_level": {"−1.5 to 0 eV": 0.19, "−0.3 to 0 eV": 0.19, "0 to 0.3 eV": 0.86, "0 to 1.5 eV": 0.5}, "shares_at_the_fermi_level_percent": {"Ir 5d": 76, "Sn 5p": 12, "Sn 5s": 1, "the rest": 11}, "states_at_the_fermi_level_per_eV_per_atom_of_its_element": {"Ir 5d": 0.62, "Sn 5s": 0.018, "Sn 5p": 0.2}}, "ground_state": {"method": "r²SCAN", "program": "our DFT code", "energy_above_hull_meV_per_atom": 18, "magnetic_order": "none"}, "notes_on_the_results": {"notes": ["Within 1.5 eV of the Fermi level the density of states, per eV and atom and averaged over about 0.1 eV, is highest (0.91) at +0.15 eV. It stays above half of that from +0.03 to +0.62 eV. Within 1.5 eV of the Fermi level it is lowest (0.12) at −0.40 eV.", "The remaining notes are on the crystal's structure and ground state.", "Spin–orbit coupling takes the ground state's density of states at the Fermi level from 0.41 to 0.27 per eV per atom."]}, "run_times": {"this_property": ["Our DFT code, r²SCAN single point with density of states (4 atoms, 10×10×10 k-mesh, 18×18×18 k-mesh for the density of states): 11 s on 4 vCPUs (AMD EPYC)."]}}